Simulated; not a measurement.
{"formula": "BaNd2NiO5", "space_group": "Immm", "property": "Raman spectrum", "method": {"name": "harmonic modes at Γ, from force constants by displacements in r²SCAN+U, and Raman tensors by perturbation theory in PBEsol, with Placzek's formula for a powder's areas at 532 nm and 300 K, off resonance", "program": "Our DFT code, with our own scripts for the modes, their symmetries and their areas", "known_error": "In our tests on 11 magnets with a gap, ten of them with a U, half of 62 measured Raman lines were met within 1.2%, and nine in ten within 3.8%."}, "notes": ["Strongest means of largest area. Widths aren't calculated, and a narrow line may stand taller.", "At third order our DFT code takes a magnet only in a GGA without a U, whose gap is usually far too narrow, and the response may then be several times too large. So the lines' areas, the permittivity and any longitudinal frequency are unsettled, and nothing that rests on them counts as a value.", "The magnetic order has less symmetry than the atoms, and the modes are averaged over its domains, so any splitting that it causes is left out.", "Scattering by magnons is left out.", "Our tests of these vibrations against measurement had no crystal with a partly filled 4f shell in the core.", "The remaining notes are on the crystal's structure and ground state.", "Nd is calculated as trivalent, with its 4f electrons held in the core, so their moment and levels are left out. Its PAW file is pslibrary's, regenerated with an added f projector that was set by agreement with VASP.", "In our tests on oxides of divalent Mn or Ni, the gap in r²SCAN with a U was mostly too narrow, by up to 1.8 eV.", "r²SCAN+U can choose the wrong magnetic order, or give one to a crystal that really has none."], "caution": "Some of these results are doubtful; see the notes after them.", "values": {"lines_allowed_by_symmetry": 9, "strongest_line_cm-1": null, "strongest_line_percent_of_area": null, "strongest_line_efficiency_1e-9_per_cm_per_sr": null, "total_efficiency_1e-9_per_cm_per_sr": null, "lines": [{"frequency_cm-1": 126, "symmetry": "B2g", "area_percent_of_strongest": null, "kinetic_energy_and_motion": "Nd 99%"}, {"frequency_cm-1": 176, "symmetry": "B3g", "area_percent_of_strongest": null, "kinetic_energy_and_motion": "O 98%"}, {"frequency_cm-1": 180, "symmetry": "Ag", "area_percent_of_strongest": null, "kinetic_energy_and_motion": "Nd 99%"}, {"frequency_cm-1": 291, "symmetry": "B2g", "area_percent_of_strongest": null, "kinetic_energy_and_motion": "O 99%"}, {"frequency_cm-1": 386, "symmetry": "B3g", "area_percent_of_strongest": null, "kinetic_energy_and_motion": "O 99%; stretches Ni–O"}, {"frequency_cm-1": 416, "symmetry": "Ag", "area_percent_of_strongest": null, "kinetic_energy_and_motion": "O 99%"}, {"frequency_cm-1": 487, "symmetry": "Ag", "area_percent_of_strongest": null, "kinetic_energy_and_motion": "O 100%; stretches Ni–O"}], "other_lines_cm-1": [210, 323], "optical_modes_by_where_symmetry_allows_them": {"Raman": "3Ag + B1g + 2B2g + 3B3g", "infrared": "5B1u + 5B2u + 4B3u", "neither Raman nor infrared": "Au"}, "mean_electronic_permittivity_in_PBEsol": null}, "structure": {"cell": {"a": 3.838, "b": 5.943, "c": 11.74}, "sites": [["Ba", "2a", 0, 0, 0], ["Nd", "4j", 0.5, 0, 0.2975], ["Ni", "2c", 0.5, 0.5, 0], ["O", "2d", 0.5, 0, 0.5], ["O", "8l", 0, 0.2415, 0.3558]], "relaxed_in": "r²SCAN+U (U = 2.4 eV on Ni)", "starting_structure": "a measured one from the Crystallography Open Database"}, "ground_state": {"method": "r²SCAN+U", "program": "our DFT code", "energy_above_hull_meV_per_atom": 0, "magnetic_order_without_4f_moments": "antiferromagnetic"}, "notes_on_the_results": {"notes": ["Of the 9 lines, 7 are described in full.", "By the unsettled areas, the line of largest area, at 487 cm⁻¹ and of symmetry Ag, has an efficiency of 963 × 10⁻⁹ per cm and steradian, and 41% of the area of all the lines. Together, they have 2326 in the same unit.", "The line at 386 cm⁻¹ is 92% as strong as the strongest, so a small error could make them change places.", "With a least direct gap of only 0.81 eV in PBEsol, the Raman strengths are rough, and in our test a gap of 1.2 eV gave ZnO the wrong strongest line. They grow fast as a gap narrows, so any error in the gap shows in them, and a laser of 2.33 eV that is near the real gap, or above it, gives other strengths, by resonance.", "A separate calculation of its harmonic spectrum, by frozen waves, found no imaginary mode at its own wavevectors."]}, "run_times": {"this_property": ["Our DFT code, r²SCAN+U finite-difference Γ-point phonons with their ground state (18 atoms, 63 k-points, spin-polarised): 21 min on 16 vCPUs (AMD EPYC).", "Our DFT code, PBEsol single point (18 atoms, 32 k-points, spin-polarised): 16 s on 4 vCPUs (AMD EPYC).", "Our DFT code, PBEsol single point (18 atoms, 160 k-points, spin-polarised): 21 s on 16 vCPUs (Intel Xeon).", "Our DFT code, PBEsol DFPT Raman tensors and χ⁽²⁾ with their ground state (18 atoms, 4×4×4 k-mesh, 6×6×6 k-mesh for the field's response in a reduced basis, spin-polarised): 79 min on 16 vCPUs (AMD EPYC).", "Our DFT code, PBEsol single point with band energies, 2 runs (18 atoms, 160 k-points, spin-polarised): 26 s (bands at 51 k-points) and 52 s (bands at 151 k-points) on 16 vCPUs.", "Together these used 27 vCPU-hours."]}}